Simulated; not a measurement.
{"formula": "C9H10ClNO3", "space_group": "Cc", "property": "effective masses", "method": {"name": "r²SCAN+rVV10 without spin–orbit coupling or phonons, as the bare bands' conductivity masses, averaged over each edge's carriers at 300 K", "program": "The DFT code and BoltzTraP2 26.3.1"}, "notes": ["A carrier's mass is the harmonic mean over directions.", "The distance to the next band is the least at one k-point, among the states within 0.1 eV of the edge.", "Values are capped at 50 mₑ. A heavier mass is only rough, and the interpolation's noise can make it far too light.", "Coordinates of k are in the reciprocal axes of the conventional cell.", "The remaining notes are on the crystal's structure and ground state.", "In a crystal of molecules, the gap in r²SCAN+rVV10 was typically 35 to 45% narrower than by G₀W₀ in our tests."], "caution": "Some of these results are doubtful; see the notes after them.", "structure": {"cell": {"a": 5.436, "b": 29.472, "c": 5.846, "beta": 108.9}, "sites": [["C", "4a", 0, 0.0523, 0], ["C", "4a", 0.0461, 0.1485, 0.1723], ["C", "4a", 0.0446, 0.1712, 0.9628], ["C", "4a", 0.1334, 0.0638, 0.27], ["C", "4a", 0.1876, 0.305, 0.6909], ["C", "4a", 0.188, 0.2821, 0.4827], ["C", "4a", 0.2451, 0.1123, 0.2752], ["C", "4a", 0.3658, 0.3394, 0.7858], ["C", "4a", 0.3664, 0.2942, 0.3689], ["H", "4a", 0.0297, 0.0594, 0.561], ["H", "4a", 0.049, 0.2961, 0.7815], ["H", "4a", 0.0495, 0.2551, 0.4082], ["H", "4a", 0.1447, 0.4588, 0.25], ["H", "4a", 0.1486, 0.4502, 0.547], ["H", "4a", 0.1834, 0.1619, 0.8732], ["H", "4a", 0.2763, 0.0039, 0.367], ["H", "4a", 0.3868, 0.1113, 0.1792], ["H", "4a", 0.3667, 0.3565, 0.9499], ["H", "4a", 0.3652, 0.277, 0.2045], ["O", "4a", 0.1381, 0.0496, 0.8663], ["O", "4a", 0.3463, 0.0347, 0.368], ["O", "4a", 0.4473, 0.4402, 0.8838], ["N", "4a", 0.2463, 0.4537, 0.4274], ["Cl", "4a", 0.4301, 0.1262, 0.584]], "relaxed_in": "r²SCAN+rVV10", "starting_structure": "a measured one from the Crystallography Open Database"}, "values": {"electron_mass_mₑ": 2.4, "electron_masses_by_direction_mₑ": {"along b": 1.5, "at 12° from [101]": 2.0, "at 7° from [10−1]": 16}, "electron_density_of_states_mass_mₑ": 3.5, "effective_density_of_conduction_states_at_300_K_per_cm3": 1.6e+20, "conduction_bottom_at": "Γ", "distance_to_the_next_conduction_band_eV": 0.09, "hole_mass_mₑ": 5.9, "hole_masses_by_direction_mₑ": {"at 3° from the normal to the bc plane": 2.9, "at 3° from c": 6.6, "along b": "over 50"}, "hole_density_of_states_mass_mₑ": 7.1, "effective_density_of_valence_states_at_300_K_per_cm3": 4.7e+20, "valence_top_at": "zone-boundary point k = (0.5, 0.5, −0.5)", "distance_to_the_next_valence_band_eV": 0.0}, "ground_state": {"method": "r²SCAN+rVV10", "program": "dft", "energy_above_hull_meV_per_atom": 227, "magnetic_order": "none"}, "notes_on_the_results": {"notes": ["Holes, whose edge lies at the zone-boundary point k = (0.5, 0.5, −0.5): 2.87 mₑ at 3° from the normal to the bc plane, 6.63 at 3° from c and 120 along b, with a harmonic mean of 5.91. Their density-of-states mass, with all bands and valleys, is 7.07 mₑ. At the edge's own wavevector, the next band lies 0.02 eV lower. Among the states within 0.1 eV of the edge, that vertical distance falls to zero.", "The remaining notes are on the crystal's structure and ground state.", "Its volume ends 6% smaller than in the measured structure from which it began. The calculation leaves out thermal and zero-point expansion."], "on_the_method": {"known_error": "We have no test on crystals of molecules or on bands as narrow as its holes', whose masses depend strongly on the functional, and whose real carriers often hop as small polarons."}}, "run_times": {"this_property": ["r²SCAN+rVV10 single point with band energies, 7 runs (48 atoms, 30 k-points): from 9 s (bands at 1 k-point) to 2.5 min (bands at 257 k-points) on 16 vCPUs (AMD EPYC), summing to 8.0 min.", "BoltzTraP2, band interpolation and Boltzmann transport (48 atoms, 7 bands, 577 irreducible k-points): 20 s on 4 vCPUs (AMD EPYC).", "Together these used 2.1 vCPU-hours."]}}